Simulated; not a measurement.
{"formula": "Mg2ZrPd", "space_group": "Cmcm", "property": "optical response and colour of a metal", "method": {"name": "r²SCAN", "program": "dft", "known_error": "In our tests on 21 metals, its reflectance near 633 nm missed the measured one by 4 percentage points in the median, but by 19 to 28 in copper, TiN and AuAl₂, and in an earlier test by 38 in VN."}, "notes": ["The spectrum is that of independent particles, without local fields or spin–orbit coupling. The free electrons' damping isn't calculated, but taken as 0.1 eV. The transitions between bands are smeared by 0.1 eV, and their lifetimes, which would smooth peaks and dips, are left out.", "A reflectance is a flat surface's at normal incidence, and the colour is that of its mirror reflection in daylight. They and ε are means over polarisations. The film is free-standing and has that mean ε, and the sunlight is AM1.5G. The sphere is far smaller than the wavelength, and a value for a range is a mean over photon energy.", "The lowest plasmon is taken as the first energy at which ε₁ rises through zero with an ε₂ under 2, or under 5 if that zero is sharp. The strongest peak of energy loss can lie far higher. Over 8 eV ε₁ often grazes zero, so the plasmon can be many eV wide, and another zero could have counted. Its energy hasn't been tested against measurement."], "structure": {"cell": {"a": 3.656, "b": 10.078, "c": 8.612}, "sites": [["Mg", "8f", 0, 0.1402, 0.0489], ["Zr", "4c", 0, 0.4431, 0.25], ["Pd", "4c", 0, 0.7431, 0.25]], "relaxed_in": "r²SCAN", "starting_structure": "a calculated one from the Alexandria database"}, "values": {"unscreened_plasma_energy_of_free_electrons_eV": 3.17, "least_unscreened_plasma_energy_over_polarisations_eV": 2.73, "polarisation_of_plasmon_and_onset": "along b", "lowest_plasmon_eV": 12.98, "interband_onset_eV": null, "reflectance_percent": {"450 nm": 52, "550 nm": 61, "633 nm": 64, "650 nm": 64}, "permittivity_at_633_nm": {"ε1": -9.5, "ε2": 19}, "interband_ε2": {"0.5 eV": 66, "0.75 eV": 43, "1 eV": 41, "1.25 eV": 39, "1.5 eV": 33, "2 eV": 18, "3 eV": 8.9, "5 eV": 7.2}, "plasmonic_quality_−ε1/ε2_at_633_nm": 0.5, "colour_CIELAB": {"L*": 82, "a*": 0, "b*": 7, "C*": 7}, "sunlight_absorbed_by_an_opaque_piece_percent": 38, "daylight_through_a_10_nm_film_percent": 28, "width_of_hyperbolic_range_eV": 0.0, "absorption_of_a_small_sphere_in_water_um2_per_um3": {"400 to 700 nm": 21, "700 to 1350 nm": 4.3}, "mean_interband_ε2_from_800_to_2500_nm": 42}, "ground_state": {"method": "r²SCAN", "program": "dft", "energy_above_hull_meV_per_atom": 79, "magnetic_order": "none"}, "notes_on_the_results": {"notes": ["The free electrons' plasma energy is 3.17 eV (3.3 along a, 3.5 along b and 2.7 along c). The plasmon is given for light polarised along b, where the crystal conducts best. That polarisation's ε₁ first rises through zero at 0.94 eV, but with an ε₂ of 43 that is too damped to count as a plasmon. The lowest zero that is sharp, or has little loss, is the plasmon at 12.98 eV.", "Up to 8 eV, the mean ε₂ of the transitions between bands has a local peak of 9.7 at 4.1 eV. For light polarised along b, the ε₂ of the transitions between bands is already over 1 at 0.3 eV, the lowest energy that is looked at, so no onset is given. A clear window, in which it stays under 1 just above the plasmon, is looked for only where the plasmon lies under 5 eV.", "At 633 nm, depending on the polarisation, it reflects 67% along a, 67% along b and 57% along c, a contrast of 10 points.", "Between 0.5 and 5 eV, a small sphere of it in water absorbs with its most prominent peak at 3.44 eV, where its cross-section for each volume is 47 μm² per μm³ and ε is −2.0 + 6.4i for the polarisation that absorbs most. By 5 eV that cross-section has risen further, to 74. The sphere's plasmon needs ε₁ near −3.5 and a small ε₂.", "From 0.69 eV to 0.94 eV, ε₁ is negative for one polarisation and positive for another, and that is the widest of several such stretches. But to count as hyperbolic it has to be larger in size than ε₂ in both, and no such range is 0.05 eV wide. Within that stretch it comes nearest at 0.80 eV, where ε is −7.2 + 46i along a, −6.3 + 45i along b and 6.3 + 39i along c."]}, "run_times": {"this_property": ["r²SCAN single point with independent-particle optics (8 atoms, 432 k-points, 216-point k-mesh for the optics, 118 bands, k·p interpolation between the k-points): 74 s on 4 vCPUs (AMD EPYC)."]}}